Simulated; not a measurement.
{"formula": "V6Mo5As", "space_group": "Immm", "property": "orbital make-up of the electronic states", "method": {"name": "r²SCAN, with Löwdin's projections of the states", "program": "our DFT code", "known_error": "In our tests on 61 crystals, our DFT code and VASP agreed within 0.05 eV on a centre and 1 point on a share nine times in ten, but another choice of orbitals often changes a share by 10 to 60% of itself, and typically moves a centre by 0.1 eV, or by 0.3 for an early metal's d and 0.7 for a metal's p."}, "notes": ["Our DFT code projects the states on free atoms' orbitals, made orthogonal by Löwdin's method, and our own script averages over energy, so counts and shares are approximate.", "A shell's centre is the mean energy of the middle 80% of its filled states, over all its element's atoms, and its marks are the means around their 10% and 90% points. Its count includes its share of the bonds, so a formally empty shell has one too.", "Energies are from the Fermi level, and states are counted down to −17 eV. A shell may have gaps between its marks, so its centre is a mean and needn't be a level. Weight in a distant band can pull a mark far out, and the centre too.", "Densities of states are of both spins, and are converged to about 5%, except beside narrow peaks and in dips. Those at the Fermi level are averaged over about 0.1 eV, so beside a steep edge they take in its tail.", "The rest of the states lies in shells that aren't named, such as most elements' outer s, or in no orbital, as between the atoms. Most metals' empty p shells aren't projected on, so their neighbours' counts and shares take in part of that weight."], "structure": {"cell": {"a": 4.314, "b": 6.122, "c": 12.928}, "sites": [["V", "4g", 0, 0.2403, 0], ["V", "8l", 0, 0.2521, 0.3315], ["Mo", "2b", 0, 0.5, 0.5], ["Mo", "4i", 0, 0, 0.1688], ["Mo", "4j", 0.5, 0, 0.339], ["As", "2c", 0.5, 0.5, 0]], "relaxed_in": "r²SCAN", "starting_structure": "a calculated one from the Alexandria database"}, "values": {"filled_shells": {"V 3d": {"electrons_per_atom": 3.9, "centre_eV": -1.85, "lower_mark_eV": -3.9, "upper_mark_eV": -0.5}, "Mo 4d": {"electrons_per_atom": 5.4, "centre_eV": -2.35, "lower_mark_eV": -4.1, "upper_mark_eV": -0.8}, "As 4s": {"electrons_per_atom": 1.6, "centre_eV": -12.63, "lower_mark_eV": -12.8, "upper_mark_eV": -7.7}, "As 4p": {"electrons_per_atom": 3.7, "centre_eV": -5.04, "lower_mark_eV": -6.3, "upper_mark_eV": -2.0}}, "states_at_the_fermi_level_per_eV_per_atom": 0.59, "mean_states_per_eV_per_atom_in_ranges_from_the_fermi_level": {"−1.5 to 0 eV": 1.06, "−0.3 to 0 eV": 0.68, "0 to 0.3 eV": 0.55, "0 to 1.5 eV": 0.73}, "shares_at_the_fermi_level_percent": {"V 3d": 55, "Mo 4d": 23, "As 4p": 3, "the rest": 18}, "states_at_the_fermi_level_per_eV_per_atom_of_its_element": {"V 3d": 0.66, "Mo 4d": 0.33, "As 4s": 0.028, "As 4p": 0.21}}, "ground_state": {"method": "r²SCAN", "program": "our DFT code", "energy_above_hull_meV_per_atom": 90, "magnetic_order": "none"}, "notes_on_the_results": {"notes": ["Within 1.5 eV of the Fermi level the density of states, per eV and atom and averaged over about 0.1 eV, is highest (1.43) at −0.85 eV. Within 1.5 eV of the Fermi level it is lowest (0.53) at +0.15 eV."]}, "run_times": {"this_property": ["Our DFT code, r²SCAN single point with density of states (12 atoms, 9×9×9 k-mesh, 16×16×16 k-mesh for the density of states): 72 s on 16 vCPUs (AMD EPYC)."]}}